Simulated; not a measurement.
{"formula": "Cr3Se3S", "space_group": "Cm", "property": "magnetic moments under pressure", "method": {"name": "r²SCAN, from cells of slightly less and more volume with the shape and atoms relaxed, at 0 K", "program": "dft", "known_error": "In our tests of r²SCAN on three strongly magnetic metals, the net moment's fall with pressure was within 12% of the measured one in two of them, but three times too small in YFe₂, and in 29 crystals whose d ln m/d ln V was 1 or more, another meta-GGA found no magnetic order in half, and typically differed by a factor of two in the rest."}, "notes": ["r²SCAN can give V, Cr or Mn moments that are too large, or that the real metal lacks, and may then make it far too soft. In one test, on ten metals in which a third or more of the atoms were of those elements and had at least 1 μB, three bulk moduli were 24 to 43% below the measured ones, and the rest within 18%.", "The remaining notes are on the crystal's structure and ground state.", "Without a U, r²SCAN can turn an insulating sulfide or selenide with moments into a metal, as r²SCAN did GaV₄S₈ in our tests, though most such metals had no gap in HSE06 either.", "r²SCAN can give a metal moments that are too large, or that the real one lacks, and can choose the wrong order.", "r²SCAN's large moments on Cr made several metals' volumes over 5% too large in our tests."], "structure": {"cell": {"a": 13.402, "b": 3.64, "c": 6.325, "beta": 118.24}, "sites": [["Cr", "2a", 0, 0, 0], ["Cr", "2a", 0.2598, 0, 0.2529], ["Cr", "2a", 0.5256, 0, 0.4799], ["Se", "2a", 0.3819, 0, 0.0349], ["Se", "2a", 0.629, 0, 0.9499], ["Se", "2a", 0.8968, 0, 0.5365], ["S", "2a", 0.1278, 0, 0.4224]], "relaxed_in": "r²SCAN", "starting_structure": "a guess, made by putting other elements into another crystal's structure, and relaxing or resizing it with learned potentials"}, "values": {"log_moment_slope_with_log_volume": 0.35, "hydrostatic_bulk_modulus_GPa": 71.6}, "ground_state": {"method": "r²SCAN", "program": "dft", "energy_above_hull_meV_per_atom": 3, "magnetic_order": "ferromagnetic"}, "notes_on_the_results": {"notes": ["With 2% less and more volume (steps of 0.02 in ln V), and the shape and atoms relaxed, in the same magnetic order, the pressure changes by +1.50 and −1.36 GPa, which is a bulk modulus of 71.6 GPa. Each 1% of volume changes a by 0.33%, b by 0.26% and c by 0.32%, and the angles too.", "The integral of the spin density's size, which is 1.61 μB per atom, changes by −0.69% when squeezed and by +0.70% when stretched, so d ln m/d ln V is 0.35. The net moment doesn't change."]}, "run_times": {"this_property": ["r²SCAN relaxation in a fixed cell, 7 runs (7 atoms, 648 k-points, spin-polarised): from 43 s to 1.9 min (both of those: 4 steps) on 16 vCPUs, summing to 9.2 min."]}}